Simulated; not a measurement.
{"formula": "Rb2NaReO4", "space_group": "I-4", "property": "Bader charges", "method": {"name": "r²SCAN, with Bader's analysis of the density", "program": "our DFT code", "known_error": "In our tests on over 100 crystals, our DFT code's and VASP's mean charges of an element differed by 0.01 e in the median, and by about 0.3 e at most, in perchlorates, where our DFT code's match a calculation with all the electrons."}, "notes": ["A Bader charge is not an oxidation state: in a salt it's usually smaller, and in an alloy it also counts how the atoms share the space.", "Our own script averages the atoms' charges, and gives any maximum of the density on a bond between two like atoms of a non-metal or metalloid to those atoms.", "The values leave out spin–orbit coupling.", "The remaining notes are on the crystal's structure and ground state.", "The gap in r²SCAN is typically 20 to 30% too narrow, by our tests."], "values": {"mean_charges_e": {"Rb": 0.84, "Na": 0.89, "Re": 2.16, "O": -1.18}, "mean_basin_volumes_Å3": {"Rb": 25.1, "Na": 9.4, "Re": 17.7, "O": 17.8}}, "structure": {"cell": {"a": 6.268, "c": 7.555}, "sites": [["Rb", "2a", 0, 0, 0], ["Rb", "2c", 0, 0.5, 0.25], ["Na", "2b", 0, 0, 0.5], ["Re", "2d", 0, 0.5, 0.75], ["O", "8g", 0.145, 0.2633, 0.6808]], "relaxed_in": "r²SCAN", "starting_structure": "a calculated one from the Alexandria database"}, "ground_state": {"method": "r²SCAN", "program": "our DFT code", "energy_above_hull_meV_per_atom": 36, "magnetic_order": "none"}, "run_times": {"this_property": ["Our DFT code, r²SCAN single point with Bader charges (8 atoms, 288 k-points): 15 s on 4 vCPUs (Intel Xeon)."]}}